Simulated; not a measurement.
{"series": "Core levels of the products of the adsorption of the chlorosilanes on bare GaAs(110)", "what_changes": "the number of Cl", "about": "These values are gathered from the members' own records, and the series may have further members that aren't given here. A pair of members is compared in the methods that have both. The methods disagree on it if two put it in opposite orders, each by more than any stated margin, and it's otherwise too close to tell if one is within that margin. Signs are counted likewise. A percentage is null where the mean size is within the margin. Agreement between methods doesn't show that they're right.", "quantities": [{"quantity": "Si 2p3/2 binding energy from the clean face's vacuum level, in eV", "methods_and_checks": ["Plane-wave PAW DFT in VASP 6.6.1, as the difference of total energies with and without a core hole, corrected on a surface for the hole's periodic images. Each functional takes the same structure, which r²SCAN+rVV10 in our DFT code relaxed, mostly from a learned potential's proposal. Each element's binding energies are tied to one measured line, so the functionals' agreement on their size shows little, and it's their changes between members that test them. The runs have a frozen core, and on our test molecules r²SCAN's 2p shifts of Al, Si, P and S were on average 6 to 7% larger than all-electron PySCF's, by up to 0.6 eV, and some metals' were off by as large a share or more. A small shift whose initial- and final-state parts nearly cancel can be off by a larger one. A member with unlike atoms of an element gives the sort that its note names. Unless the quantity names an element, that atom can be of another element from one member to the next, as the one that binds comes first. Outside metals each face has its own zero, its vacuum level, so a change of binding energy between faces includes that of their potentials, and spectra wouldn't show it as it stands. Members can differ in their site and coverage, and their own records have the known errors."], "members": [{"member": "SiH2Cl2", "note": "2p3/2 of Si in ClH2Si, bonded to 2 H and Cl, and to As of the surface; its sort is unchecked against measurements", "r²SCAN": 106.41, "HSE06": 106.45, "PBEsol": 106.26}, {"member": "SiHCl3", "note": "2p3/2 of Si in Cl2HSi, bonded to H and 2 Cl, and to As of the surface; its sort is unchecked against measurements", "r²SCAN": 107.05, "HSE06": 107.1, "PBEsol": 106.84}, {"member": "SiCl4", "note": "2p3/2 of Si in Cl3Si, bonded to 3 Cl, and to As of the surface; its sort is unchecked against measurements", "r²SCAN": 107.82, "HSE06": 107.9, "PBEsol": 107.57}], "agreement": {"margin": 0.1, "all methods": {"on_each_member's_sign": {"agree": 3, "disagree": 0}, "on_each_pair's_order": {"agree": 3, "disagree": 0}}, "HSE06 against r²SCAN": {"on_each_member's_sign": {"agree": 3, "disagree": 0}, "on_each_pair's_order": {"agree": 3, "disagree": 0}, "mean_difference": 0.0567, "mean_absolute_difference_as_percent_of_the_mean_size": 0.1, "mean_absolute_difference_in_changes_between_members_as_percent_of_their_mean_size": 2.8}, "PBEsol against r²SCAN": {"on_each_member's_sign": {"agree": 3, "disagree": 0}, "on_each_pair's_order": {"agree": 3, "disagree": 0}, "mean_difference": -0.203, "mean_absolute_difference_as_percent_of_the_mean_size": 0.2, "mean_absolute_difference_in_changes_between_members_as_percent_of_their_mean_size": 7.1}}}, {"quantity": "shift of the named atom's line from the free molecule's, in eV", "methods_and_checks": ["Plane-wave PAW DFT in VASP 6.6.1, as the difference of total energies with and without a core hole, corrected on a surface for the hole's periodic images. Each functional takes the same structure, which r²SCAN+rVV10 in our DFT code relaxed, mostly from a learned potential's proposal. Each element's binding energies are tied to one measured line, so the functionals' agreement on their size shows little, and it's their changes between members that test them. The runs have a frozen core, and on our test molecules r²SCAN's 2p shifts of Al, Si, P and S were on average 6 to 7% larger than all-electron PySCF's, by up to 0.6 eV, and some metals' were off by as large a share or more. A small shift whose initial- and final-state parts nearly cancel can be off by a larger one. A member with unlike atoms of an element gives the sort that its note names. Unless the quantity names an element, that atom can be of another element from one member to the next, as the one that binds comes first. Outside metals each face has its own zero, its vacuum level, so a change of binding energy between faces includes that of their potentials, and spectra wouldn't show it as it stands. Members can differ in their site and coverage, and their own records have the known errors."], "members": [{"member": "SiH2Cl2", "note": "2p3/2 of Si in ClH2Si, bonded to 2 H and Cl, and to As of the surface; counted from free SiH2Cl2's Si bonded to 2 H and 2 Cl; its sort is unchecked against measurements", "r²SCAN": -2.43, "HSE06": -2.44, "PBEsol": -2.48}, {"member": "SiHCl3", "note": "2p3/2 of Si in Cl2HSi, bonded to H and 2 Cl, and to As of the surface; counted from free SiHCl3's Si bonded to H and 3 Cl; its sort is unchecked against measurements", "r²SCAN": -2.5, "HSE06": -2.51, "PBEsol": -2.54}, {"member": "SiCl4", "note": "2p3/2 of Si in Cl3Si, bonded to 3 Cl, and to As of the surface; counted from free SiCl4's Si bonded to 4 Cl; its sort is unchecked against measurements", "r²SCAN": -2.38, "HSE06": -2.38, "PBEsol": -2.41}], "agreement": {"margin": 0.1, "all methods": {"on_each_member's_sign": {"agree": 3, "disagree": 0}, "on_each_pair's_order": {"agree": 1, "disagree": 0, "too_close_to_tell": 2}}, "HSE06 against r²SCAN": {"on_each_member's_sign": {"agree": 3, "disagree": 0}, "on_each_pair's_order": {"agree": 1, "disagree": 0, "too_close_to_tell": 2}, "mean_difference": -0.00667, "mean_absolute_difference_as_percent_of_the_mean_size": 0.3, "mean_absolute_difference_in_changes_between_members_as_percent_of_their_mean_size": null}, "PBEsol against r²SCAN": {"on_each_member's_sign": {"agree": 3, "disagree": 0}, "on_each_pair's_order": {"agree": 1, "disagree": 0, "too_close_to_tell": 2}, "mean_difference": -0.04, "mean_absolute_difference_as_percent_of_the_mean_size": 1.6, "mean_absolute_difference_in_changes_between_members_as_percent_of_their_mean_size": null}}}, {"quantity": "Cl 2p3/2 binding energy from the clean face's vacuum level, in eV", "methods_and_checks": ["Plane-wave PAW DFT in VASP 6.6.1, as the difference of total energies with and without a core hole, corrected on a surface for the hole's periodic images. Each functional takes the same structure, which r²SCAN+rVV10 in our DFT code relaxed, mostly from a learned potential's proposal. Each element's binding energies are tied to one measured line, so the functionals' agreement on their size shows little, and it's their changes between members that test them. The runs have a frozen core, and on our test molecules r²SCAN's 2p shifts of Al, Si, P and S were on average 6 to 7% larger than all-electron PySCF's, by up to 0.6 eV, and some metals' were off by as large a share or more. A small shift whose initial- and final-state parts nearly cancel can be off by a larger one. A member with unlike atoms of an element gives the sort that its note names. Unless the quantity names an element, that atom can be of another element from one member to the next, as the one that binds comes first. Outside metals each face has its own zero, its vacuum level, so a change of binding energy between faces includes that of their potentials, and spectra wouldn't show it as it stands. Members can differ in their site and coverage, and their own records have the known errors."], "members": [{"member": "SiH2Cl2", "note": "2p3/2 of Cl, bonded to Ga of the surface; its sort is unchecked against measurements", "r²SCAN": 202.89, "HSE06": 202.84, "PBEsol": 202.92}, {"member": "SiHCl3", "note": "2p3/2 of Cl, bonded to Ga of the surface; its sort is unchecked against measurements", "r²SCAN": 202.87, "HSE06": 202.81, "PBEsol": 202.89}, {"member": "SiCl4", "note": "2p3/2 of Cl, bonded to Ga of the surface; its sort is unchecked against measurements", "r²SCAN": 202.87, "HSE06": 202.82, "PBEsol": 202.9}], "agreement": {"margin": 0.1, "all methods": {"on_each_member's_sign": {"agree": 3, "disagree": 0}, "on_each_pair's_order": {"agree": 0, "disagree": 0, "too_close_to_tell": 3}}, "HSE06 against r²SCAN": {"on_each_member's_sign": {"agree": 3, "disagree": 0}, "on_each_pair's_order": {"agree": 0, "disagree": 0, "too_close_to_tell": 3}, "mean_difference": -0.0533, "mean_absolute_difference_as_percent_of_the_mean_size": 0.0, "mean_absolute_difference_in_changes_between_members_as_percent_of_their_mean_size": null}, "PBEsol against r²SCAN": {"on_each_member's_sign": {"agree": 3, "disagree": 0}, "on_each_pair's_order": {"agree": 0, "disagree": 0, "too_close_to_tell": 3}, "mean_difference": 0.0267, "mean_absolute_difference_as_percent_of_the_mean_size": 0.0, "mean_absolute_difference_in_changes_between_members_as_percent_of_their_mean_size": null}}}, {"quantity": "shift from the substrate's own line, of a surface atom that the species has changed, in eV", "methods_and_checks": ["Plane-wave PAW DFT in VASP 6.6.1, as the difference of total energies with and without a core hole, corrected on a surface for the hole's periodic images. Each functional takes the same structure, which r²SCAN+rVV10 in our DFT code relaxed, mostly from a learned potential's proposal. Each element's binding energies are tied to one measured line, so the functionals' agreement on their size shows little, and it's their changes between members that test them. The runs have a frozen core, and on our test molecules r²SCAN's 2p shifts of Al, Si, P and S were on average 6 to 7% larger than all-electron PySCF's, by up to 0.6 eV, and some metals' were off by as large a share or more. A small shift whose initial- and final-state parts nearly cancel can be off by a larger one. A member with unlike atoms of an element gives the sort that its note names. Unless the quantity names an element, that atom can be of another element from one member to the next, as the one that binds comes first. Outside metals each face has its own zero, its vacuum level, so a change of binding energy between faces includes that of their potentials, and spectra wouldn't show it as it stands. Members can differ in their site and coverage, and their own records have the known errors."], "members": [{"member": "SiH2Cl2", "note": "2p3/2 of surface Ga bonded to 3 As, and to Cl of the species; its sort is unchecked against measurements", "r²SCAN": 0.17, "HSE06": 0.17, "PBEsol": 0.16}, {"member": "SiHCl3", "note": "2p3/2 of surface Ga bonded to 3 As, and to Cl of the species; its sort is unchecked against measurements", "r²SCAN": 0.16, "HSE06": 0.17, "PBEsol": 0.15}, {"member": "SiCl4", "note": "2p3/2 of surface Ga bonded to 3 As, and to Cl of the species; its sort is unchecked against measurements", "r²SCAN": 0.18, "HSE06": 0.19, "PBEsol": 0.17}], "agreement": {"margin": 0.1, "all methods": {"on_each_member's_sign": {"agree": 3, "disagree": 0}, "on_each_pair's_order": {"agree": 0, "disagree": 0, "too_close_to_tell": 3}}, "HSE06 against r²SCAN": {"on_each_member's_sign": {"agree": 3, "disagree": 0}, "on_each_pair's_order": {"agree": 0, "disagree": 0, "too_close_to_tell": 3}, "mean_difference": 0.00667, "mean_absolute_difference_as_percent_of_the_mean_size": 3.9, "mean_absolute_difference_in_changes_between_members_as_percent_of_their_mean_size": null}, "PBEsol against r²SCAN": {"on_each_member's_sign": {"agree": 3, "disagree": 0}, "on_each_pair's_order": {"agree": 0, "disagree": 0, "too_close_to_tell": 3}, "mean_difference": -0.01, "mean_absolute_difference_as_percent_of_the_mean_size": 5.9, "mean_absolute_difference_in_changes_between_members_as_percent_of_their_mean_size": null}}}]}